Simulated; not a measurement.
{"formula": "Cs3Mo2O8H", "space_group": "C2/m", "property": "band gap", "method": {"name": "HSE06, without phonons or spin–orbit coupling, but for the values that name the coupling", "program": "dft"}, "notes": ["Coordinates of k are in the reciprocal axes of the conventional cell."], "values": {"band_gap_eV": 5.82, "gap_type": "indirect", "valence_top_at": "Γ", "conduction_bottom_at": "zone-boundary point k = (1, 0, −0.5)", "least_direct_gap_eV": 5.89, "least_direct_gap_at": "zone-boundary point k = (1, 0, −0.5)", "band_gap_with_spin_orbit_eV": 5.82}, "structure": {"cell": {"a": 11.28, "b": 6.407, "c": 8.739, "beta": 113.89}, "sites": [["Cs", "2a", 0, 0, 0], ["Cs", "4i", 0.1995, 0, 0.6067], ["Mo", "4i", 0.4247, 0, 0.2322], ["O", "4i", 0.2799, 0, 0.261], ["O", "4i", 0.3957, 0, 0.0093], ["O", "8j", 0.0155, 0.276, 0.321], ["H", "2b", 0, 0.5, 0]], "relaxed_in": "r²SCAN", "starting_structure": "a calculated one from the Open Quantum Materials Database"}, "ground_state": {"method": "r²SCAN", "program": "dft", "energy_above_hull_meV_per_atom": 11, "band_gap_eV": 4.73, "magnetic_order": "none"}, "notes_on_the_results": {"notes": ["Spin–orbit coupling doesn't change the gap in r²SCAN on this structure, and so is taken not to change HSE06's."], "on_the_method": {"known_error": "In our tests on 35 oxides of early transition metals to which it gave over 4 eV, HSE06's gap was always wider than the measured one, mostly an edge of absorption, by 1.0 eV on average."}}, "run_times": {"this_property": ["HSE06 single point with band energies (14 atoms, 18 k-points, bands at 6 k-points): 32 s on 16 vCPUs (Intel Xeon).", "r²SCAN+SOC single point with band energies (14 atoms, 30 k-points, with a search for the band edges over many further k-points): 11 s on 16 vCPUs (AMD EPYC).", "Together these used 11 vCPU-minutes.", "Of these, the runs added for a study of the band edges with spin–orbit coupling (methods run: r²SCAN+SOC) used 2.9 vCPU-minutes.", "A calculation may also rest on runs that weren't added for it."]}}